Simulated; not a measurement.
{"formula": "Na3MnSiO4(CO3)", "space_group": "P2_1/m", "property": "refractive index and optical absorption", "method": {"name": "r²SCAN+U by independent particles, moved to HSE06's gap, without excitons, local fields, phonons or spin–orbit coupling", "program": "dft", "known_error": "We have no test on magnets, and in our tests on 54 other crystals with direct gaps over 1.2 eV, it missed the refractive index measured below the gap by 3% on average."}, "notes": ["In a magnet one shift for all transitions is crude, and those within an ion's own shell, which colour many such crystals, are missing.", "The onsets share the error of HSE06's gap. In our tests on 44 magnetic insulators of 3d metals, HSE06 missed the measured gap, mostly an edge of absorption, by 0.7 eV on average, and was usually too wide.", "The remaining notes are on the crystal's structure and ground state.", "In our tests on oxides, the gap in r²SCAN with a U missed measured ones by 0.5 eV on average, and was about as often too wide as too narrow.", "r²SCAN+U can choose the wrong magnetic order, or give one to a crystal that really has none."], "structure": {"cell": {"a": 5.186, "b": 6.398, "c": 9.046, "beta": 90.67}, "sites": [["Na", "2e", 0.2208, 0.25, 0.0942], ["Na", "4f", 0.2591, 0.5045, 0.7371], ["Mn", "2e", 0.7822, 0.25, 0.6466], ["Si", "2e", 0.312, 0.25, 0.427], ["C", "2e", 0.7186, 0.25, 0.945], ["O", "2e", 0.162, 0.25, 0.5804], ["O", "2e", 0.4917, 0.25, 0.8896], ["O", "2e", 0.6267, 0.25, 0.4572], ["O", "2e", 0.7604, 0.25, 0.0847], ["O", "2e", 0.9177, 0.25, 0.8578], ["O", "4f", 0.249, 0.0485, 0.3201]], "relaxed_in": "r²SCAN+U (U = 1.7 eV on Mn)", "starting_structure": "a calculated one from the Materials Project"}, "values": {"refractive_index_at_long_wavelengths": 1.67, "electronic_permittivity": 2.78, "refractive_index_at_589_nm": 1.7, "refractive_index_at_589_nm_by_polarisation": {"at 22° from a": 1.63, "along b": 1.72, "at 22° from c": 1.75}, "birefringence_at_long_wavelengths": 0.105, "birefringence_at_589_nm": 0.123, "abbe_number": 27, "onset_of_direct_absorption_at_1_per_μm_eV": 3.55, "onset_above_band_gap_eV": 0.19, "onset_of_direct_absorption_at_10_per_μm_eV": 4.42, "direct_absorption_at_589_nm_per_μm": 0, "efficiency_of_an_ideal_solar_cell_0.5_μm_thick_by_direct_absorption_percent": 1.0}, "ground_state": {"method": "r²SCAN+U", "program": "dft", "energy_above_hull_meV_per_atom": 0, "magnetic_order": "antiferromagnetic"}, "notes_on_the_results": {"notes": ["Every transition is moved up by 1.54 eV, which makes the least direct gap 3.52 eV, as in HSE06. The band gap in HSE06 is 3.36 eV, and without phonons nothing is absorbed between the two.", "The transition across r²SCAN+U's least direct gap is forbidden or nearly so: its Kane energy 2|p|²/m is under 0.01 eV. No transition at that point up to 3.0 eV higher has a mean Kane energy of 1 eV.", "Some polarisation reaches 1 per μm at 3.53 eV, and at 4.76 eV all of them do, a spread of 1.23 eV. The first polarisation lies along b and the last at 20° from a, 90° apart.", "Up to 11 eV, the mean ε₂, smoothed by 0.1 eV, has 5 peaks, of which the lowest in energy and the most prominent are 0.45 at 3.8 eV, 0.88 at 4.9 eV, 1.5 at 7.4 eV and 3.1 at 9.5 eV."]}, "run_times": {"this_property": ["HSE06 single point with band energies (52 atoms, 18 k-points, bands at 6 k-points, spin-polarised): 54 s on 32 vCPUs (AMD EPYC).", "r²SCAN+U single point with independent-particle optics (52 atoms, 64 k-points, 341 bands, k·p interpolation between the k-points, spin-polarised): 4.9 min on 16 vCPUs (Intel Xeon).", "r²SCAN+U single point with independent-particle optics (52 atoms, 64 k-points, 1 k-point for the optics, 90 empty bands, spin-polarised): 2.2 min on 16 vCPUs (Intel Xeon).", "Together these used 2.4 vCPU-hours."]}}